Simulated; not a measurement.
{"formula": "Ba13Sn8Si6As22", "space_group": "I-42m", "property": "point defect", "of": {"defect": "interstitial H"}, "method": {"name": "r²SCAN+rVV10 supercell at one k-point, searched from several starting structures in PBEsol, corrected for its size, and set against HSE06's band edges", "program": "VASP 6.6.1, with our DFT code for the band edges and the permittivity, and pydefect 0.10.1 for the correction", "known_error": "Hydrogen's levels were 0.07 eV from measured ones on average in eight semiconductors; formation energies were 0.5 eV off for Schottky and Frenkel pairs, nearly all in halides, and a like calculation of neutral oxygen vacancies was 0.8 eV off."}, "notes": ["Charges from +1 to −1 were calculated, in a supercell of 49 atoms whose images lie 12.3 Å apart. There, at one mean-value k-point, away from Γ, VASP relaxed eleven defect structures with PBEsol, and then, with r²SCAN+rVV10, the best at each charge that the defect held. A relaxation stops, often at its first step in the second functional, once it is predicted to gain under 4 meV more in the first or 8 meV in the second, and that gain is counted. One that runs out of steps may have up to 50 meV left. The size correction (after Kumagai and Oba) uses a static permittivity taken as 20 to 23 by axis. In our DFT code's perturbation theory with r²SCAN a polar vibration is too near zero in frequency to fix the permittivity, and that vibration is taken as real and very soft.", "H₂ is taken as no richer than at 1000 K and 1 bar, and all else is at 0 K.", "Only its likeliest places were calculated, so a lower one may have been missed. Only the nearest neighbours are listed, so longer bonds may be left out."], "caution": "The crystal's structure or ground state is in some doubt; see the notes after the results.", "structure": {"cell": {"a": 14.488, "c": 13.624}, "sites": [["Ba", "2a", 0, 0, 0], ["Ba", "8i", 0.1675, 0.1675, 0.326], ["Ba", "16j", 0.1255, 0.367, 0.5844], ["Sn", "16j", 0.0497, 0.2279, 0.8334], ["Si", "4d", 0, 0.5, 0.25], ["Si", "8i", 0.0846, 0.0846, 0.5994], ["As", "4e", 0, 0, 0.2844], ["As", "8g", 0.1868, 0, 0.5], ["As", "8i", 0.1695, 0.1695, 0.9738], ["As", "8i", 0.1791, 0.1791, 0.6981], ["As", "16j", 0.0922, 0.3982, 0.3444]], "relaxed_in": "r²SCAN+rVV10", "starting_structure": "a measured one from the Crystallography Open Database"}, "values": {"host_band_gap_eV": 1.18, "stable_charges": [1, -1], "transition_levels": [{"charges": "+1/-1", "above_valence_band_eV": 0.72, "below_conduction_band_eV": 0.45}], "formation_energy_with_fermi_level_at_valence_band_top_eV": {"+1": 0.48, "-1": 1.93}, "formation_energy_with_fermi_level_in_mid_gap_eV": 1.07, "growth_for_these_energies": {"favours_the_defect": "most", "chemical_potentials_from_elements_at_0_K_eV": {"H": -0.71}, "in_equilibrium_with": ["H₂ gas at 1000 K and 1 bar"]}}, "ground_state": {"method": "r²SCAN+rVV10", "program": "our DFT code", "energy_above_hull_meV_per_atom": 0, "magnetic_order": "none"}, "notes_on_the_results": {"notes": ["Aligned by the mean electrostatic potential, HSE06's valence-band top lies 0.15 eV below r²SCAN+rVV10's, and its conduction-band bottom 0.12 eV above r²SCAN+rVV10's, whose gap is 0.90 eV with the supercell's settings. These values leave out spin–orbit coupling, which narrows the ground state's gap by 0.02 eV. Unless it is said below, a deep level stays put while those edges move, so its depth changes by that edge's shift.", "The level (+1/−1) takes more than one electron at once (negative U), and there the charge 0 lies 0.43 eV higher by a hydrogen-like estimate.", "At a charge of +1, it has 1 As at 1.56 Å. At a charge of −1, it has 4 Ba at 2.66 Å and 4 As at 3.13 Å.", "The remaining notes are on the crystal's structure and ground state.", "At its size, the gap in r²SCAN+rVV10 is typically 20 to 40% too narrow, by our tests, and can be under half the real one."]}, "run_times": {"this_property": ["Our DFT code, r²SCAN single point (49 atoms, 2×2×2 k-mesh): 42 s on 4 vCPUs (AMD EPYC).", "Our DFT code, r²SCAN single point (49 atoms, 3×3×3 k-mesh): 23 s on 16 vCPUs (AMD EPYC).", "Our DFT code, r²SCAN single point with band energies, 4 runs (49 atoms): from 41 s (3×3×3 k-mesh, bands at 4 k-points) to 87 s (2×2×2 k-mesh, bands at 30 k-points) on 16 vCPUs, summing to 4.3 min.", "Our DFT code, HSE06 single point with band energies (49 atoms, 4 k-points, bands at 1 k-point): 15 min on 32 vCPUs (Intel Xeon).", "Our DFT code, r²SCAN DFPT Γ-point phonons, permittivity and Born charges with their ground state (49 atoms, 3×3×3 k-mesh, further k-points of its own for the field's response): 40 min on 16 vCPUs (Intel Xeon).", "Our DFT code, r²SCAN DFPT Γ-point phonons with their ground state (49 atoms, 4×4×4 k-mesh): 44 min on 16 vCPUs (Intel Xeon).", "pydefect, finite-size charge corrections, 11 runs: 2 s each on 4 vCPUs, summing to 22 s.", "Its runs, timed or not, include those on the perfect crystal, and any on an element, but not those behind its hull of competing phases."]}}